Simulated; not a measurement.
{"subject": "A step of wet etching: the Si–N bond of Si(NHSiH₃)₂F–NHSiH₃, attacked in water by OH⁻ with N(CH₃)₄⁺, with 3 further water molecules", "context": "The cluster is a free molecule that stands for one site of silicon nitride, with no lattice to hold it. The etchant is met in concentrated TMAH. Clusters and etchants are crossed systematically, so this needn't be a workable etch, and one step's rate isn't a film's etch rate.", "cluster_smiles": "F[Si:1](N[SiH3])(N[SiH3])[NH:2][SiH3]", "etchant_smiles": "[OH-:3].C[N+](C)(C)C", "numbered_atoms": "1 is the centre, 2 leaves it, and 3 or an atom like it attacks. Protons on N, O, S and halogens are free to move, so the names are of the starting forms.", "total_charge": 0, "method": {"search": "A learned potential (OrbMol-v2), with a correction for the solvent that we fitted to DFT, searched at random for the complexes, intermediates and saddles, with protons passing directly or by way of the other molecules. It kept only paths on which the named etchant breaks the named bond, though a water may bind the centre too, and which leave the cluster's other bonds whole. So an attack by another of the molecules, on another bond or on a capping group may be faster. Most of that search ran on a quicker network that we taught to copy the potential, which then refined the lowest. All structures are closed shells, so no path by way of radicals, or of the solid's own electrons and holes, was searched.", "structures_and_vibrations": "B3LYP-D4 in PySCF, in a C-PCM continuum of water with SMD's radii (but at least 2 Å for metals), then converged the lowest candidates, followed each saddle downhill to both its ends by relaxations in short steps, and gave the vibrations, by differences of its forces. Its basis is def2-SVP on H to F, and def2-TZVP on heavier atoms without the main groups' f functions, with diffuse functions on N, chalcogens and halogens. Every structure, vibration and energy here is from DFT or beyond. ", "energies": "Final energies are single points by PySCF, in the def2-TZVPD basis with density fitting, in SMD's continuum of water at 25 °C, with SMD18's radii for Br and I and at least 2 Å for each metal. Elements past Kr have def2's scalar-relativistic core potentials, and there is no other relativity, no spin–orbit coupling and no counterpoise correction. The second continuum is C-PCM, with 1.2 times the van der Waals radii (1.32 Å for H, and at least 2.4 Å for metals) and no surface tensions. The values in a vacuum are on the same structures. There most ions with two or more negative charges don't bind their last electrons, which only the basis holds in. CCSD(T) is a composite estimate of its basis limit in a vacuum, with ωB97M-V's solvation energy added: Hartree–Fock in quadruple zeta, MP2's correlation extrapolated from triple and quadruple zeta (both by PySCF), and Psi4's DLPNO-CCSD(T) less its local MP2 in triple zeta, with its normal cut-offs, but for a tight one on pairs and looser ones on triples. The bases are jun-cc-pV(n+d)Z for H, B to F and Al to Cl, cc-pwCVnZ for the d block, and aug-cc-pwCVnZ less its highest diffuse shell for the heavier p block, with core potentials from Cu on. The d block's outer cores and the heavier p block's d shells are correlated, and other cores are frozen. On 14 small reactions of ours, the local approximation was 0.014 eV (0.6% of their mean size) from canonical CCSD(T) on average, and at most 0.04 eV (3%), and bound every complex a little too weakly.", "charges_and_bond_orders": "Charges, Wiberg's bond orders (both in intrinsic atomic orbitals) and frontier levels are ωB97M-V's in SMD. Atoms are numbered by their lines in that point's own structure, and angles are in degrees.", "free_energies": "A free energy adds to each method's energy the zero-point and thermal terms of a rigid rotor and harmonic oscillator, with Grimme's free-rotor entropy for soft modes, at 1 mol/L. Each state is the lowest arrangement that was found for it, with no symmetry number or entropy of conformers, so values are for one bond. Changes of conformer and of hydrogen bonds, the moves of protons away from an intermediate's centre or within the reactants' and products' complexes, and a metal's uptake of water are all taken to be fast.", "barriers_and_rates": "The barrier is the largest rise in free energy along the path, from the separate reactants, their complex, or any intermediate that is reached before that rise's top. B3LYP-D4, with estimated thermal terms, judges which minima off the path are so reached. But where such a minimum seemed deep enough to raise the barrier, and its way in lay within about 30 kJ/mol of that top, ωB97M-V at 25 °C settles it for all methods. Every method's barrier is along the path that is lowest by ωB97M-V, which needn't be its own lowest. Rates are Eyring's, with no tunnelling or recrossing. The continuum is that of pure water at 25 °C at every temperature, which is a rough stand-in for a hot or concentrated bath, and its own entropy is counted in the energy. Bringing molecules together costs a gas's entropy here, so a barrier from the separate reactants probably grows too fast with temperature, by roughly 15 kJ/mol in 100 K, and these rates give no reliable activation energy."}, "known_errors": "These calculations missed their check against measurements, in every method. On 31 measured rates of molecules in water, ωB97M-V's barriers are 13 kJ/mol (17%) off on average, which is over a hundredfold in rate. It orders 49 of 53 clearly different pairs of molecules' rates rightly, but its differences are about as far off as the measured ones are large. Against 19 etch rates of Si, Ge and their compounds, each taken as one site's barrier, it's 27 kJ/mol (30%) off, and orders only 16 of 21 clear pairs rightly, so it doesn't predict selectivities. Its 22 activation energies are 30 kJ/mol (51%) too low on average. No molecule tested an oxidation, fluoride's attack on Si, or any bond of Si or Ge but Si–O, and nothing tested HfO₂, ZrO₂, a low-k film or any III–V compound but AlN. For Si–N bonds, ωB97M-V's barriers are 38 kJ/mol (40%) too low on average against six etch rates of silicon nitride, and they wrongly make it faster than silica in dilute HF. Water's own path also runs in such a bath, so a barrier above water's doesn't mean that this etchant slows the step. In our own tests, three new searches in place of the one, with an earlier and less thorough way of following them up, moved 102 barriers by 4 kJ/mol (6%) on average, 13 of them by over 10, and by at most 26. Converging and vibrating the structures again in a triple-zeta basis on every atom moved 21 smaller cases' barriers by 1.2 kJ/mol (1.4%) on average, and by at most 4. The forces leave out the grid's response. Adding it, on a finer grid, moved 34 structures' free energies by 0.3 kJ/mol on average (0.4% of a typical barrier), and by at most 3.", "separate_reactants": {"about": "The zero of every level is the cluster alone at 1 mol/L, and the etchant together with its waters at 1 mol/L, each in the continuum. That leaves out the coming together of C₄H₁₂N⁺ and OH⁻ from a dilute bath, whose free energy is +6 kJ/mol by ωB97M-V at 1 mol/L, from three waters round each.", "cluster": {"centre": "Si2", "centre's_charge": 1.86, "centre's_neighbours": [{"atoms": "Si2–N7", "group": "NH(Si), which leaves", "length_ang": 1.703, "bond_order": 0.79, "charge": -1.2, "hydrogen_bonds_accepted": 0}, {"atoms": "Si2–F1", "group": "F", "length_ang": 1.627, "bond_order": 0.61, "charge": -0.59, "hydrogen_bonds_accepted": 0, "angle_from_the_leaving_atom": 109}, {"atoms": "Si2–N3", "group": "NH(Si)", "length_ang": 1.703, "bond_order": 0.79, "charge": -1.2, "hydrogen_bonds_accepted": 0, "angle_from_the_leaving_atom": 111}, {"atoms": "Si2–N5", "group": "NH(Si)", "length_ang": 1.704, "bond_order": 0.79, "charge": -1.2, "hydrogen_bonds_accepted": 0, "angle_from_the_leaving_atom": 110}], "highest_filled_eV": -10.02, "lowest_empty_eV": 0.86}, "etchant_with_its_waters": {"molecules": "C₄H₁₂N⁺ + OH⁻ + 3 H₂O", "highest_filled_eV": -9.823}}, "mechanism": "associative: the centre takes a new group, and the bond breaks afterwards", "lowest_path_found": [{"point": "the reactants' complex", "molecules": "Si₄H₁₂N₃F + C₄H₁₂N⁺ + OH⁻ + 3 H₂O", "free_energy_at_25_C_kJ_per_mol": {"ωB97M-V": 19.0, "PBE0-D3(BJ)": 17.9, "r²SCAN-D4": 15.7, "LC-ωPBE-D3(BJ)": 21.8, "ωB97M-V in C-PCM": 18.1}, "energy_without_thermal_terms_by_ωB97M-V_kJ_per_mol": -43.1, "centre": "Si2", "centre's_charge": 1.83, "centre's_neighbours": [{"atoms": "Si2–N7", "group": "NH(Si), which leaves", "length_ang": 1.713, "bond_order": 0.77, "charge": -1.19, "hydrogen_bonds_accepted": 0}, {"atoms": "Si2–F1", "group": "F", "length_ang": 1.642, "bond_order": 0.58, "charge": -0.59, "hydrogen_bonds_accepted": 0, "angle_from_the_leaving_atom": 100}, {"atoms": "Si2–N3", "group": "NH(Si)", "length_ang": 1.698, "bond_order": 0.82, "charge": -1.2, "hydrogen_bonds_accepted": 0, "angle_from_the_leaving_atom": 112}, {"atoms": "Si2–N5", "group": "NH(Si)", "length_ang": 1.696, "bond_order": 0.83, "charge": -1.21, "hydrogen_bonds_accepted": 0, "angle_from_the_leaving_atom": 114}]}, {"point": "saddle 1", "what": "Between the two ends of its descents, Si2–O17 forms.", "unstable_mode_per_cm": "87i", "that_mode_mostly_changes": ["Si2–O17"], "free_energy_at_25_C_kJ_per_mol": {"ωB97M-V": 34.9, "PBE0-D3(BJ)": 37.9, "r²SCAN-D4": 31.7, "LC-ωPBE-D3(BJ)": 39.9, "ωB97M-V in C-PCM": 32.5}, "energy_without_thermal_terms_by_ωB97M-V_kJ_per_mol": -24.6, "centre": "Si2", "centre's_charge": 1.83, "centre's_neighbours": [{"atoms": "Si2–N7", "group": "NH(Si), which leaves", "length_ang": 1.713, "bond_order": 0.77, "charge": -1.19, "hydrogen_bonds_accepted": 0}, {"atoms": "Si2–F1", "group": "F", "length_ang": 1.647, "bond_order": 0.57, "charge": -0.6, "hydrogen_bonds_accepted": 0, "angle_from_the_leaving_atom": 100}, {"atoms": "Si2–N3", "group": "NH(Si)", "length_ang": 1.707, "bond_order": 0.79, "charge": -1.19, "hydrogen_bonds_accepted": 0, "angle_from_the_leaving_atom": 120}, {"atoms": "Si2–N5", "group": "NH(Si)", "length_ang": 1.709, "bond_order": 0.78, "charge": -1.18, "hydrogen_bonds_accepted": 0, "angle_from_the_leaving_atom": 114}, {"atoms": "Si2–O17", "group": "OH", "length_ang": 2.86, "bond_order": 0.08, "charge": -0.95, "hydrogen_bonds_accepted": 2, "angle_from_the_leaving_atom": 79}], "other_imaginary_modes_counted_as_real_per_cm": ["9i"]}, {"point": "intermediate 1", "what": "an adduct", "molecules": "Si₄H₁₃N₃OF⁻ + C₄H₁₂N⁺ + 3 H₂O", "free_energy_at_25_C_kJ_per_mol": {"ωB97M-V": -22.4, "PBE0-D3(BJ)": -11.7, "r²SCAN-D4": -17.8, "LC-ωPBE-D3(BJ)": -16.4, "ωB97M-V in C-PCM": -30.5}, "energy_without_thermal_terms_by_ωB97M-V_kJ_per_mol": -104.9, "centre": "Si2", "centre's_charge": 1.76, "centre's_neighbours": [{"atoms": "Si2–N7", "group": "NH(Si), which leaves", "length_ang": 1.767, "bond_order": 0.69, "charge": -1.16, "hydrogen_bonds_accepted": 1}, {"atoms": "Si2–F1", "group": "F", "length_ang": 1.812, "bond_order": 0.38, "charge": -0.62, "hydrogen_bonds_accepted": 0, "angle_from_the_leaving_atom": 86}, {"atoms": "Si2–N3", "group": "NH(Si)", "length_ang": 1.744, "bond_order": 0.72, "charge": -1.17, "hydrogen_bonds_accepted": 0, "angle_from_the_leaving_atom": 118}, {"atoms": "Si2–N5", "group": "NH(Si)", "length_ang": 1.751, "bond_order": 0.73, "charge": -1.17, "hydrogen_bonds_accepted": 0, "angle_from_the_leaving_atom": 119}, {"atoms": "Si2–O9", "group": "OH", "length_ang": 1.772, "bond_order": 0.55, "charge": -0.89, "hydrogen_bonds_accepted": 1, "angle_from_the_leaving_atom": 94}]}, {"point": "saddle 2", "what": "Between the two ends of its descents, H26 moves from O16 to N7.", "unstable_mode_per_cm": "943i", "that_mode_mostly_changes": ["O16–H26", "N7–H26"], "free_energy_at_25_C_kJ_per_mol": {"ωB97M-V": 9.2, "PBE0-D3(BJ)": 10.5, "r²SCAN-D4": 1.7, "LC-ωPBE-D3(BJ)": 8.7, "ωB97M-V in C-PCM": 7.9}, "energy_without_thermal_terms_by_ωB97M-V_kJ_per_mol": -67.5, "note": "By ωB97M-V, with the thermal terms, it lies under a neighbouring minimum, and so is no barrier from that side.", "centre": "Si2", "centre's_charge": 1.77, "centre's_neighbours": [{"atoms": "Si2–N7", "group": "NH₂(Si), which leaves", "length_ang": 1.919, "bond_order": 0.5, "charge": -1.03, "hydrogen_bonds_accepted": 0}, {"atoms": "Si2–F1", "group": "F", "length_ang": 1.771, "bond_order": 0.43, "charge": -0.63, "hydrogen_bonds_accepted": 0, "angle_from_the_leaving_atom": 177}, {"atoms": "Si2–N3", "group": "NH(Si)", "length_ang": 1.738, "bond_order": 0.74, "charge": -1.17, "hydrogen_bonds_accepted": 0, "angle_from_the_leaving_atom": 93}, {"atoms": "Si2–N5", "group": "NH(Si)", "length_ang": 1.742, "bond_order": 0.74, "charge": -1.17, "hydrogen_bonds_accepted": 0, "angle_from_the_leaving_atom": 93}, {"atoms": "Si2–O17", "group": "OH", "length_ang": 1.699, "bond_order": 0.66, "charge": -0.88, "hydrogen_bonds_accepted": 1, "angle_from_the_leaving_atom": 88}], "other_changing_bonds": [{"atoms": "N7–H26", "length_ang": 1.24, "bond_order": 0.49}, {"atoms": "O16–H26", "length_ang": 1.289, "bond_order": 0.37}]}, {"point": "intermediate 2", "what": "an adduct", "molecules": "Si₄H₁₄N₃OF + C₄H₁₂N⁺ + OH⁻ + 2 H₂O", "free_energy_at_25_C_kJ_per_mol": {"ωB97M-V": 12.4, "PBE0-D3(BJ)": 16.1, "r²SCAN-D4": 9.2, "LC-ωPBE-D3(BJ)": 12.5, "ωB97M-V in C-PCM": 17.3}, "energy_without_thermal_terms_by_ωB97M-V_kJ_per_mol": -73.7, "centre": "Si2", "centre's_charge": 1.78, "centre's_neighbours": [{"atoms": "Si2–N7", "group": "NH₂(Si), which leaves", "length_ang": 1.971, "bond_order": 0.45, "charge": -0.96, "hydrogen_bonds_accepted": 0}, {"atoms": "Si2–F1", "group": "F", "length_ang": 1.745, "bond_order": 0.45, "charge": -0.62, "hydrogen_bonds_accepted": 0, "angle_from_the_leaving_atom": 178}, {"atoms": "Si2–N3", "group": "NH(Si)", "length_ang": 1.733, "bond_order": 0.75, "charge": -1.17, "hydrogen_bonds_accepted": 0, "angle_from_the_leaving_atom": 91}, {"atoms": "Si2–N5", "group": "NH(Si)", "length_ang": 1.737, "bond_order": 0.75, "charge": -1.17, "hydrogen_bonds_accepted": 0, "angle_from_the_leaving_atom": 91}, {"atoms": "Si2–O17", "group": "OH", "length_ang": 1.692, "bond_order": 0.67, "charge": -0.88, "hydrogen_bonds_accepted": 1, "angle_from_the_leaving_atom": 86}]}, {"point": "saddle 3", "what": "Between the two ends of its descents, Si2–N7 breaks and H30 moves from O9 to O17.", "unstable_mode_per_cm": "103i", "that_mode_mostly_changes": ["Si2–N7"], "free_energy_at_25_C_kJ_per_mol": {"ωB97M-V": 15.6, "PBE0-D3(BJ)": 18.9, "r²SCAN-D4": 10.8, "LC-ωPBE-D3(BJ)": 19.6, "ωB97M-V in C-PCM": 25.7}, "energy_without_thermal_terms_by_ωB97M-V_kJ_per_mol": -63.0, "centre": "Si2", "centre's_charge": 1.82, "centre's_neighbours": [{"atoms": "Si2–N7", "group": "NH₂(Si), which leaves", "length_ang": 2.445, "bond_order": 0.2, "charge": -0.96, "hydrogen_bonds_accepted": 0}, {"atoms": "Si2–F1", "group": "F", "length_ang": 1.681, "bond_order": 0.51, "charge": -0.61, "hydrogen_bonds_accepted": 0, "angle_from_the_leaving_atom": 178}, {"atoms": "Si2–N3", "group": "NH(Si)", "length_ang": 1.736, "bond_order": 0.74, "charge": -1.17, "hydrogen_bonds_accepted": 1, "angle_from_the_leaving_atom": 84}, {"atoms": "Si2–N5", "group": "NH(Si)", "length_ang": 1.723, "bond_order": 0.76, "charge": -1.18, "hydrogen_bonds_accepted": 0, "angle_from_the_leaving_atom": 84}, {"atoms": "Si2–O9", "group": "OH", "length_ang": 1.625, "bond_order": 0.82, "charge": -0.96, "hydrogen_bonds_accepted": 0, "angle_from_the_leaving_atom": 84}], "other_changing_bonds": [{"atoms": "O9–H30", "length_ang": 1.043, "bond_order": 0.62}, {"atoms": "O17–H30", "length_ang": 1.486, "bond_order": 0.23}]}, {"point": "the products' complex", "molecules": "Si₃H₈N₂OF⁻ + C₄H₁₂N⁺ + SiH₅N + 3 H₂O", "free_energy_at_25_C_kJ_per_mol": {"ωB97M-V": -37.7, "PBE0-D3(BJ)": -34.5, "r²SCAN-D4": -39.3, "LC-ωPBE-D3(BJ)": -32.2, "ωB97M-V in C-PCM": -38.3}, "energy_without_thermal_terms_by_ωB97M-V_kJ_per_mol": -106.9, "centre": "Si2", "centre's_charge": 1.82, "centre's_neighbours": [{"atoms": "Si2–N7", "group": "NH₂(Si), which leaves", "length_ang": 3.662, "bond_order": 0, "charge": -1.01, "hydrogen_bonds_accepted": 1}, {"atoms": "Si2–F1", "group": "F", "length_ang": 1.649, "bond_order": 0.57, "charge": -0.6, "hydrogen_bonds_accepted": 0}, {"atoms": "Si2–N3", "group": "NH(Si)", "length_ang": 1.722, "bond_order": 0.75, "charge": -1.2, "hydrogen_bonds_accepted": 0}, {"atoms": "Si2–N5", "group": "NH(Si)", "length_ang": 1.724, "bond_order": 0.74, "charge": -1.2, "hydrogen_bonds_accepted": 0}, {"atoms": "Si2–O9", "group": "O", "length_ang": 1.584, "bond_order": 0.96, "charge": -1.06, "hydrogen_bonds_accepted": 3}]}], "barrier": {"at_25_C_kJ_per_mol": {"ωB97M-V": 38.0, "PBE0-D3(BJ)": 37.9, "r²SCAN-D4": 31.7, "LC-ωPBE-D3(BJ)": 39.9, "ωB97M-V in C-PCM": 56.2}, "range_over_the_methods_kJ_per_mol": 24.5, "that_range_as_percent_of_ωB97M-V's_barrier": 64, "by_ωB97M-V_it_runs": "from intermediate 1 to saddle 3", "its_parts_by_ωB97M-V_kJ_per_mol": {"energy_in_a_vacuum": 118.3, "the_continuum": -76.4, "zero_point_energy": -4.5, "thermal_enthalpy": -2.3, "minus_T_times_entropy": 2.8}, "the_same_rise_by_the_structures'_B3LYP-D4_kJ_per_mol": 33.1}, "rates": [{"celsius": 25, "barrier_by_ωB97M-V_kJ_per_mol": 38.0, "log10_of_the_rate_per_second_with_1_mol_per_L_of_etchant_with_its_parts_together": {"ωB97M-V": 6.1, "PBE0-D3(BJ)": 6.1, "r²SCAN-D4": 7.2, "LC-ωPBE-D3(BJ)": 5.8, "ωB97M-V in C-PCM": 2.9}}, {"celsius": 80, "barrier_by_ωB97M-V_kJ_per_mol": 45.4, "log10_of_the_rate_per_second_with_1_mol_per_L_of_etchant_with_its_parts_together": {"ωB97M-V": 6.2, "PBE0-D3(BJ)": 5.7, "r²SCAN-D4": 6.6, "LC-ωPBE-D3(BJ)": 5.4, "ωB97M-V in C-PCM": 4.5}}], "net_reaction": {"about": "That bond's reaction with the neutral reagent, between separate molecules in the continuum with no explicit water, each at 1 mol/L but for water, which is pure. Against eight measured equilibria, ωB97M-V's net reactions are 28 kJ/mol (109%) too favourable for the four in which HF replaces a borate's OH, and 6 (47%) off on average for the rest.", "smiles": "F[Si](N[SiH3])(N[SiH3])N[SiH3] + O >> N[SiH3] + O[Si](F)(N[SiH3])N[SiH3]", "free_energy_at_25_C_kJ_per_mol": {"ωB97M-V": -34.7, "PBE0-D3(BJ)": -30.3, "r²SCAN-D4": -37.9, "LC-ωPBE-D3(BJ)": -27.7, "CCSD(T)": -34.3, "ωB97M-V in C-PCM": -39.2}, "energy_without_thermal_terms_by_ωB97M-V_kJ_per_mol": -17.3}, "other_saddles_or_held_points": {"about": "These are the structures' own B3LYP-D4 energies, with no thermal terms, above the reactants' complex. None is on the paths above.", "list": [{"between": ["intermediate 1", "an adduct"], "is_a_saddle": true, "energy_kJ_per_mol": 13.5, "changing_bonds_ang": ["O–H 1.05", "O–H 1.30", "O–H 1.48", "O–H 1.15"]}, {"between": ["the reactants' complex", "an adduct"], "is_a_saddle": true, "energy_kJ_per_mol": 30.8, "changing_bonds_ang": ["Si–O 2.28"]}]}, "starts_in_the_search": 8557, "series": ["SiF–NHSiH₃, with F or NHSiH₃ on the centre, in which what changes is the number of NHSiH₃ groups on the centre", "Si(NHSiH₃)₂F–NHSiH₃ with each etchant"], "structures_ang": {"the separate cluster": ["F 2.335 0.497 1.567", "Si 1.005 0.212 0.675", "N 0.763 -1.472 0.594", "Si -0.725 -2.318 0.884", "N 1.253 0.856 -0.883", "Si 0.947 0.055 -2.392", "N -0.323 0.971 1.425", "Si -1.495 1.994 0.653", "H 1.566 -2.056 0.354", "H -1.124 -2.294 2.315", "H -0.524 -3.727 0.468", "H -1.836 -1.725 0.099", "H 1.613 1.810 -0.951", "H 1.922 -1.033 -2.667", "H 1.054 1.072 -3.465", "H -0.410 -0.544 -2.410", "H -0.460 0.817 2.426", "H -0.924 3.302 0.241", "H -2.584 2.236 1.629", "H -2.053 1.347 -0.560"], "the reactants' complex": ["F -2.053 -1.028 -3.405", "Si -1.216 -0.338 -2.171", "N -2.202 -0.261 -0.791", "Si -3.256 1.034 -0.353", "N 0.186 -1.250 -1.892", "Si 1.562 -1.338 -2.930", "N -0.930 1.218 -2.826", "Si -1.477 1.890 -4.324", "O -1.959 -2.549 1.065", "C 2.228 1.030 2.484", "N 0.876 1.378 1.939", "C 0.359 2.602 2.632", "C 0.979 1.646 0.467", "C -0.064 0.235 2.174", "O 1.079 -3.160 3.075", "O 0.571 -2.866 0.497", "O 3.021 -1.913 0.284", "H -2.157 -1.050 -0.126", "H -4.110 1.455 -1.493", "H -4.122 0.564 0.757", "H -2.524 2.243 0.114", "H 0.259 -1.790 -1.005", "H 1.144 -0.994 -4.313", "H 2.129 -2.710 -2.920", "H 2.649 -0.397 -2.547", "H -0.327 1.828 -2.273", "H -1.060 3.314 -4.357", "H -0.898 1.198 -5.506", "H -2.955 1.812 -4.449", "H 0.633 -3.744 0.093", "H 2.582 0.123 1.982", "H 2.133 0.855 3.562", "H 2.908 1.868 2.290", "H -0.628 2.844 2.220", "H 1.060 3.426 2.455", "H 0.283 2.388 3.705", "H 1.691 2.464 0.311", "H 1.322 0.734 -0.033", "H -0.014 1.930 0.100", "H -1.055 0.519 1.806", "H -0.101 0.030 3.250", "H 0.304 -0.640 1.629", "H 0.870 -3.067 2.091", "H 0.234 -3.387 3.487", "H -0.970 -2.678 0.863", "H -1.990 -2.237 1.981", "H 2.936 -0.981 0.041", "H 2.072 -2.250 0.362"], "saddle 1": ["F -2.718 0.187 -0.789", "Si -1.443 1.178 -0.464", "N -1.392 1.131 1.242", "Si -2.461 0.376 2.365", "N -0.081 0.447 -1.193", "Si 0.160 0.056 -2.856", "N -1.974 2.600 -1.256", "Si -3.503 2.956 -1.972", "O 3.342 1.292 -1.385", "C 2.075 -2.409 0.380", "N 0.840 -2.914 1.066", "C 0.518 -2.027 2.231", "C 1.078 -4.311 1.554", "C -0.309 -2.908 0.102", "O 1.697 3.503 -1.960", "O 2.317 1.386 1.210", "O 0.595 3.035 0.295", "H -0.696 1.779 1.615", "H -3.785 1.050 2.472", "H -1.822 0.410 3.705", "H -2.721 -1.034 1.986", "H 0.758 0.440 -0.614", "H 1.063 -1.116 -2.971", "H -1.160 -0.274 -3.449", "H 0.747 1.159 -3.665", "H 1.599 2.067 0.900", "H -4.630 2.784 -1.016", "H -3.798 2.089 -3.143", "H -3.475 4.369 -2.426", "H 3.044 1.205 -0.450", "H 2.280 -3.053 -0.483", "H 2.907 -2.446 1.093", "H 1.898 -1.379 0.055", "H -0.360 -2.434 2.746", "H 0.299 -1.023 1.850", "H 1.382 -2.004 2.904", "H 1.909 -4.295 2.268", "H 1.326 -4.942 0.692", "H 0.163 -4.670 2.040", "H -0.451 -1.883 -0.261", "H -0.065 -3.577 -0.731", "H -1.205 -3.258 0.627", "H 1.047 3.267 -2.638", "H 1.214 3.354 -1.055", "H 2.808 2.054 -1.708", "H -1.288 3.354 -1.236", "H 0.447 3.828 0.828", "H 1.824 0.604 1.497"], "intermediate 1": ["F -0.807 0.878 2.551", "Si -0.898 1.166 0.764", "N 0.780 0.696 0.699", "Si 1.806 0.320 2.019", "N -2.177 -0.029 0.740", "Si -2.736 -0.978 2.056", "N -1.284 2.843 1.163", "Si -1.762 3.417 2.719", "O -0.938 1.439 -0.986", "C 0.123 -2.821 0.021", "N 0.365 -2.757 -1.458", "C 0.338 -4.142 -2.030", "C 1.704 -2.137 -1.717", "C -0.703 -1.927 -2.104", "O 1.366 4.143 0.825", "O 2.930 2.792 -1.093", "O 1.067 1.601 -2.714", "H 1.239 0.763 -0.205", "H 1.420 -0.911 2.759", "H 1.958 1.404 3.027", "H 3.164 0.070 1.454", "H -2.533 -0.292 -0.176", "H -3.390 -0.202 3.142", "H -1.697 -1.830 2.697", "H -3.768 -1.910 1.514", "H -1.598 3.415 0.381", "H -0.647 3.448 3.700", "H -2.893 2.681 3.345", "H -2.220 4.826 2.539", "H -1.805 1.678 -1.340", "H 0.135 -1.800 0.416", "H 0.918 -3.423 0.476", "H -0.855 -3.286 0.192", "H 0.517 -4.076 -3.110", "H -0.648 -4.580 -1.832", "H 1.124 -4.734 -1.547", "H 1.866 -2.097 -2.801", "H 1.706 -1.127 -1.295", "H 2.473 -2.753 -1.237", "H -0.514 -1.898 -3.183", "H -0.668 -0.917 -1.680", "H -1.674 -2.392 -1.898", "H 1.892 3.631 0.172", "H 0.533 3.635 0.939", "H 2.286 2.344 -1.700", "H 3.419 2.068 -0.675", "H 0.274 1.559 -2.105", "H 0.811 2.204 -3.427"], "saddle 2": ["F -0.122 2.576 2.143", "Si -0.856 1.743 0.764", "N -0.432 0.230 1.507", "Si 0.405 0.004 2.992", "N 0.254 2.598 -0.270", "Si 1.566 3.592 0.233", "N -1.733 0.883 -0.711", "Si -2.906 1.812 -1.649", "O -1.452 -3.274 0.991", "C 2.339 -0.235 -0.763", "N 2.137 -1.669 -1.154", "C 0.765 -1.841 -1.731", "C 2.279 -2.540 0.058", "C 3.162 -2.060 -2.174", "O -4.115 0.340 1.937", "O -2.893 -1.217 0.090", "O -2.354 2.447 1.150", "H -0.743 -0.622 1.050", "H 1.787 0.551 2.993", "H -0.291 0.562 4.182", "H 0.514 -1.468 3.200", "H 0.218 2.414 -1.270", "H 2.294 4.003 -1.001", "H 2.551 2.902 1.108", "H 1.152 4.838 0.931", "H -2.310 -0.148 -0.331", "H -4.236 1.730 -1.009", "H -2.507 3.230 -1.809", "H -2.994 1.200 -3.000", "H -1.000 -2.946 1.781", "H 2.231 0.388 -1.659", "H 3.345 -0.129 -0.342", "H 1.579 0.034 -0.022", "H 0.641 -2.889 -2.028", "H 0.029 -1.576 -0.965", "H 0.667 -1.181 -2.601", "H 3.285 -2.402 0.470", "H 2.128 -3.584 -0.244", "H 1.521 -2.244 0.790", "H 3.042 -1.415 -3.052", "H 3.001 -3.110 -2.446", "H 4.158 -1.927 -1.736", "H -3.589 1.144 1.744", "H -3.748 -0.314 1.283", "H -1.990 -2.495 0.658", "H -1.014 0.510 -1.339", "H -2.301 3.079 1.880", "H -3.464 -1.526 -0.628"], "intermediate 2": ["F -0.134 2.600 2.199", "Si -0.827 1.780 0.824", "N -0.449 0.246 1.540", "Si 0.403 -0.018 3.012", "N 0.285 2.618 -0.213", "Si 1.577 3.643 0.289", "N -1.678 0.903 -0.723", "Si -2.851 1.853 -1.680", "O -1.497 -3.245 1.165", "C 2.269 -0.223 -0.830", "N 2.091 -1.681 -1.132", "C 0.698 -1.920 -1.633", "C 2.316 -2.479 0.116", "C 3.077 -2.102 -2.180", "O -4.135 0.301 1.829", "O -2.926 -1.330 0.132", "O -2.346 2.457 1.134", "H -0.808 -0.593 1.091", "H 1.776 0.552 3.002", "H -0.285 0.509 4.221", "H 0.534 -1.490 3.184", "H 0.271 2.423 -1.211", "H 2.309 4.046 -0.943", "H 2.557 2.979 1.189", "H 1.127 4.887 0.966", "H -2.186 0.006 -0.393", "H -4.176 1.759 -1.040", "H -2.401 3.255 -1.800", "H -2.912 1.247 -3.033", "H -0.580 -3.023 0.950", "H 2.091 0.347 -1.749", "H 3.293 -0.065 -0.472", "H 1.543 0.062 -0.062", "H 0.586 -2.988 -1.857", "H -0.009 -1.619 -0.853", "H 0.546 -1.320 -2.538", "H 3.338 -2.293 0.469", "H 2.179 -3.541 -0.119", "H 1.589 -2.159 0.870", "H 2.897 -1.509 -3.084", "H 2.933 -3.169 -2.386", "H 4.088 -1.919 -1.798", "H -3.612 1.109 1.663", "H -3.730 -0.363 1.189", "H -2.050 -2.503 0.738", "H -0.934 0.549 -1.334", "H -2.349 3.088 1.869", "H -3.493 -1.665 -0.577"], "saddle 3": ["F -0.764 2.620 -2.218", "Si -0.551 1.877 -0.725", "N -0.740 3.329 0.207", "Si -0.918 4.920 -0.466", "N 1.025 1.281 -1.086", "Si 1.890 1.470 -2.569", "N -0.171 0.826 1.449", "Si 1.152 1.289 2.508", "O -1.807 0.850 -0.806", "C -0.194 -2.173 -1.003", "N 1.004 -3.001 -0.646", "C 0.568 -4.394 -0.306", "C 1.701 -2.396 0.534", "C 1.945 -3.040 -1.813", "O -3.245 2.662 1.849", "O -2.095 -1.942 2.487", "O -3.152 0.083 1.194", "H -0.362 3.333 1.152", "H 0.208 5.335 -1.344", "H -0.981 5.868 0.675", "H -2.171 5.036 -1.252", "H 1.513 0.730 -0.386", "H 1.190 0.868 -3.735", "H 2.160 2.892 -2.906", "H 3.192 0.774 -2.402", "H -1.092 0.944 1.880", "H 2.416 0.994 1.797", "H 1.028 2.744 2.758", "H 1.141 0.570 3.807", "H -2.348 0.519 0.022", "H -0.868 -2.145 -0.140", "H -0.692 -2.635 -1.863", "H 0.144 -1.162 -1.251", "H -0.118 -4.344 0.548", "H 0.060 -4.822 -1.179", "H 1.455 -4.986 -0.051", "H 0.995 -2.352 1.371", "H 2.034 -1.388 0.264", "H 2.562 -3.025 0.791", "H 2.816 -3.647 -1.538", "H 1.422 -3.485 -2.667", "H 2.253 -2.013 -2.045", "H -3.269 1.679 1.639", "H -2.515 2.990 1.290", "H -2.490 -1.162 1.973", "H -1.186 -2.022 2.165", "H -4.019 -0.196 0.868", "H -0.126 -0.157 1.169"], "the products' complex": ["F 1.978 -2.905 -0.799", "Si 1.348 -1.416 -1.124", "N 2.132 -0.766 -2.512", "Si 3.546 0.228 -2.626", "N -0.266 -1.839 -1.556", "Si -1.141 -3.311 -1.328", "N 0.344 2.094 -0.848", "Si -0.085 2.167 -2.525", "O 1.568 -0.485 0.138", "C -3.626 0.565 2.518", "N -2.414 0.105 1.765", "C -2.618 0.339 0.298", "C -2.198 -1.358 2.009", "C -1.213 0.870 2.235", "O 2.605 3.432 0.270", "O 1.362 -1.648 2.528", "O 3.531 0.929 1.159", "H 1.823 -1.157 -3.404", "H 4.722 -0.382 -1.946", "H 3.345 1.563 -2.017", "H 3.867 0.396 -4.065", "H -0.782 -1.115 -2.057", "H -0.805 -4.362 -2.328", "H -2.592 -3.018 -1.448", "H -0.867 -3.884 0.013", "H -0.408 2.365 -0.212", "H 1.130 2.277 -3.366", "H -0.920 3.380 -2.712", "H -0.864 0.993 -3.013", "H 2.819 0.362 0.730", "H -3.459 0.387 3.587", "H -4.493 -0.007 2.166", "H -3.769 1.635 2.326", "H -2.757 1.413 0.133", "H -1.731 -0.019 -0.235", "H -3.506 -0.218 -0.022", "H -2.062 -1.516 3.085", "H -3.077 -1.905 1.648", "H -1.301 -1.671 1.464", "H -1.084 0.689 3.308", "H -0.338 0.517 1.679", "H -1.383 1.936 2.042", "H 1.802 3.087 -0.193", "H 3.028 2.609 0.604", "H 1.433 -1.218 1.627", "H 2.256 -1.967 2.717", "H 4.368 0.617 0.785", "H 0.754 1.214 -0.500"]}, "run_times": ["search by a learned potential (OrbMol-v2) plus a model of solvation (48 atoms): 2,772 s on 32 vCPUs (AMD EPYC).", "convergence of saddles, with the descents to their ends, by B3LYP-D4 in C-PCM water, in PySCF, 6 runs (48 atoms): 3,081 to 3,881 s each on 16 vCPUs (AMD EPYC, Intel Xeon).", "relaxation of the lowest candidates by B3LYP-D4 in C-PCM water, in PySCF, 5 runs (48 atoms): 250 to 1,983 s each on 16 vCPUs (AMD EPYC, Intel Xeon).", "vibrations by B3LYP-D4 in C-PCM water, in PySCF, 14 runs (48 atoms): 1,780 to 3,599 s each on 32 vCPUs (AMD EPYC, Intel Xeon).", "def2-TZVPD single points in PySCF, in four functionals in SMD water, and in ωB97M-V also in C-PCM and a vacuum, 11 runs (48 atoms): 1,159 to 1,716 s each on 16 vCPUs (AMD EPYC, Intel Xeon).", "search by a learned potential (OrbMol-v2) plus a model of solvation, 3 runs (16 to 28 atoms): 163 to 2,044 s each on 16 vCPUs (AMD EPYC, Intel Xeon).", "relaxation of the lowest candidates by B3LYP-D4 in C-PCM water, in PySCF, 2 runs (20 to 28 atoms): 279 to 419 s each on 8 vCPUs (AMD EPYC).", "vibrations by B3LYP-D4 in C-PCM water, in PySCF, 3 runs (16 to 28 atoms): 175 to 659 s each on 16 vCPUs (AMD EPYC).", "search by a learned potential (OrbMol-v2) plus a model of solvation, 2 runs (3 to 7 atoms): 10 to 22 s each on 4 vCPUs (AMD EPYC).", "relaxation of the lowest candidates by B3LYP-D4 in C-PCM water, in PySCF, 3 runs (3 to 16 atoms): 17 to 262 s each on 4 vCPUs (AMD EPYC, Intel Xeon).", "vibrations by B3LYP-D4 in C-PCM water, in PySCF, 2 runs (3 to 7 atoms): 7 to 32 s each on 4 vCPUs (AMD EPYC).", "def2-TZVPD single points in PySCF, in four functionals in SMD water, and in ωB97M-V also in C-PCM and a vacuum, 5 runs (3 to 28 atoms): 18 to 758 s each on 4 vCPUs (AMD EPYC)."]}